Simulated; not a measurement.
{"formula": "Fe2SbS3", "space_group": "Pm", "property": "band gap", "method": {"name": "HSE06, without phonons or spin–orbit coupling", "program": "dft", "known_error": "In our tests HSE06 left no gap in two magnets that are measured to have one of about 1 eV or more."}, "notes": ["The calculation keeps the crystal's symmetry, so it could miss a gap that needs orbitals or charges to order, or atoms to pair.", "The remaining notes are on the crystal's structure and ground state.", "Without a U, r²SCAN can turn an insulating sulfide or selenide with moments into a metal, as r²SCAN did GaV₄S₈ in our tests, though most such metals had no gap in HSE06 either.", "r²SCAN can give a metal moments that are too large, or that the real one lacks, and can choose the wrong order."], "caution": "Some of these results are doubtful; see the notes after them.", "structure": {"cell": {"a": 4.976, "b": 3.368, "c": 5.758, "beta": 96.04}, "sites": [["Fe", "1a", 0, 0, 0], ["Fe", "1b", 0.4584, 0.5, 0.5345], ["Sb", "1a", 0.7802, 0, 0.3724], ["S", "1a", 0.1931, 0, 0.661], ["S", "1b", 0.2474, 0.5, 0.1655], ["S", "1b", 0.7223, 0.5, 0.8699]], "relaxed_in": "r²SCAN", "starting_structure": "a calculated one from the Open Quantum Materials Database"}, "values": {"band_gap_eV": 0.0}, "ground_state": {"method": "r²SCAN", "program": "dft", "energy_above_hull_meV_per_atom": 146, "band_gap_eV": 0.0, "band_gap_with_spin_orbit_eV": 0.0, "magnetic_order": "antiferromagnetic"}, "notes_on_the_results": {"notes": ["The moments change markedly in HSE06: one on Fe is 2.29 μB, against 1.47 μB in r²SCAN."]}, "run_times": {"this_property": ["HSE06 single point with band energies, 2 runs (12 atoms, 80 k-points, bands at 8 k-points, spin-polarised): 61 s each on 16 vCPUs (AMD EPYC).", "PBEsol+U single point, 6 runs (12 atoms, 12 k-points, spin-polarised): 6 to 10 s each on 4 vCPUs, summing to 49 s.", "PBEsol+U search for the lowest filling of the orbitals (12 atoms, 12 k-points, spin-polarised, light settings): 1.8 min on 4 vCPUs (AMD EPYC).", "Together these used 43 vCPU-minutes."]}}